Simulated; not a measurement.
{"formula": "Mg2In2SeS4", "space_group": "P-3m1", "property": "electric field gradients and quadrupole couplings", "method": {"name": "r²SCAN+rVV10", "program": "dft", "known_error": "In our tests on 74 crystals, 83 quadrupole couplings of various elements lay typically 10% from the measured ones, and within 25% four times in five, though small ones can be far off."}, "notes": ["The gradients are for atoms at rest. Vzz is the tensor's principal value of largest size. A coupling is the size of eQVzz/h, for the isotope's tabulated quadrupole moment Q (Stone, IAEA, INDC(NDS)-0833, 2021). A site's number counts its element's sites in the structure's order.", "Spin–orbit coupling is left out, which can move the gradients at and beside In. In our tests it moved some heavy elements' by next to nothing, and Bi's in Bi₂Se₃ by over half."], "caution": "The crystal's structure or ground state is in some doubt; see the notes after the results.", "structure": {"cell": {"a": 3.889, "c": 15.75}, "sites": [["Mg", "2d", "1/3", "2/3", 0.1013], ["In", "2d", "1/3", "2/3", 0.6676], ["Se", "1a", 0, 0, 0], ["S", "2d", "1/3", "2/3", 0.4038], ["S", "2d", "1/3", "2/3", 0.8187]], "relaxed_in": "r²SCAN+rVV10", "starting_structure": "a calculated one, made by putting other elements into a structure from the Materials Project or the Crystallography Open Database and relaxing it with the learned potential PET-OMat"}, "values": {"sites": {"Mg": {"Vzz_1e21_V_per_m2": 0.188, "asymmetry": 0.0, "isotope": "25Mg", "quadrupole_coupling_size_MHz": 0.906, "highest_NQR_line_MHz": 0.272}, "In": {"Vzz_1e21_V_per_m2": -11.0, "asymmetry": 0.0, "Vzz_axis": "along c (towards a neighbouring S)", "isotope": "115In", "quadrupole_coupling_size_MHz": 206, "highest_NQR_line_MHz": 34.3}, "Se": {"Vzz_1e21_V_per_m2": -0.47, "asymmetry": 0.0}, "S1": {"Vzz_1e21_V_per_m2": -5.66, "asymmetry": 0.0, "isotope": "33S", "quadrupole_coupling_size_MHz": 9.5, "highest_NQR_line_MHz": 4.75}, "S2": {"Vzz_1e21_V_per_m2": 12.6, "asymmetry": 0.0, "isotope": "33S", "quadrupole_coupling_size_MHz": 21.1, "highest_NQR_line_MHz": 10.5}}}, "ground_state": {"method": "r²SCAN+rVV10", "program": "dft", "energy_above_hull_meV_per_atom": 55, "magnetic_order": "none"}, "notes_on_the_results": {"notes": ["By Löwdin's projections, In's p orbital along the axis of Vzz holds 0.55 electrons, and the two across it 0.49 each on average. These counts move charge from anions to cations, so they compare only between sites with like neighbours, and to about 0.03 electron. In our tests an imbalance of under 0.2 electron followed the gradient poorly.", "The remaining notes are on the crystal's structure and ground state.", "At its size, the gap in r²SCAN+rVV10 is typically 20 to 40% too narrow, by our tests, and can be under half the real one."]}, "run_times": {"this_property": ["r²SCAN+rVV10 single point with electric field gradients (9 atoms, 225 k-points): 16 s on 4 vCPUs (AMD EPYC).", "r²SCAN+rVV10 single point (9 atoms, 225 k-points): 19 s on 4 vCPUs (AMD EPYC).", "Together these used 2.3 vCPU-minutes."]}}